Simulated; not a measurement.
{"formula": "Pu3Ga", "space_group": "Pm-3m", "property": "plasma frequency and Fermi velocity", "method": {"name": "r²SCAN", "program": "The DFT code and BoltzTraP2 26.3.1", "known_error": "In our tests on 28 metals, its plasma frequencies missed the measured ones by 13% in the median and were mostly too high, most of all in the magnets Fe and FeSn, at 1.7 and 2.6 times the measured."}, "notes": ["BoltzTraP2 interpolated the bands from 91 irreducible k-points. The sums over the Fermi surface are at 300 K, without spin–orbit coupling. The plasma frequency is Drude's, unscreened. All electrons are taken to have one mean free path λ, which isn't calculated. Correlations that make electrons heavier are left out.", "In reality an actinide's 5f bands are much changed by spin–orbit coupling and by correlation, which are left out, so these figures are only a rough guide wherever those bands reach the Fermi level.", "These are the figures of the magnetic order that is given, and can change much with that order.", "The remaining notes are on the crystal's structure and ground state.", "A partly filled 5f shell has several states in r²SCAN, and a calculation can end in one that is up to 0.1 eV per atom above the lowest, with another gap and another ranking of the magnetic orders. In our tests, r²SCAN's volumes for metals with moments on plutonium ran from 6% too small to 10% too large.", "The ground state's moments on plutonium are the spins alone, without the orbital moments that spin–orbit coupling brings. The real moments on plutonium, and their order, may be quite different, and in many such metals they vanish.", "DFT can miss strong correlation in the 5f bands of plutonium, so the real states at the Fermi level may be quite different.", "r²SCAN can give a metal moments that are too large, or that the real one lacks, and can choose the wrong order."], "caution": "The crystal's structure or ground state is in some doubt; see the notes after the results.", "structure": {"cell": {"a": 4.613}, "sites": [["Pu", "3c", 0, 0.5, 0.5], ["Ga", "1a", 0, 0, 0]], "relaxed_in": "r²SCAN", "starting_structure": "a measured one from the Crystallography Open Database"}, "values": {"plasma_frequency_eV": 3.02, "rms_fermi_velocity_1e5_m_per_s": 3.78, "resistivity_times_mean_free_path_1e-16_ohm_m2": 22.5, "spin_polarisation_of_current_percent": -33}, "ground_state": {"method": "r²SCAN", "program": "dft", "energy_above_hull_meV_per_atom": 0, "magnetic_order": "ferromagnetic"}, "notes_on_the_results": {"notes": ["The mean plasma frequency is 1.74 eV for the majority spin and 2.47 eV for the minority spin, which add in squares. In these sums the two spins have 0.36 and 0.24 states per eV and atom, with root-mean-square velocities of 2.82 and 4.87 × 10⁵ m/s. With one relaxation time, the current's spin polarisation is 33%, in favour of the minority spin.", "The remaining notes are on the crystal's structure and ground state.", "Its volume ends 7% larger than in the measured structure from which it began, which is beyond the usual error.", "Learned potentials relaxed some other structures of this formula and put them higher, and DFT didn't calculate them, so one may still be lower.", "Spin–orbit coupling takes the ground state's density of states at the Fermi level from 0.62 to 0.95 per eV per atom. So large a change may come from a sharp peak, and is then unreliable."]}, "run_times": {"this_property": ["r²SCAN single point with band energies, 2 runs (4 atoms, 2,000 k-points, spin-polarised): 52 s (bands at 40 k-points) and 55 s (bands at 91 k-points) on 4 vCPUs (Intel Xeon).", "r²SCAN single point with band energies (4 atoms, 2,000 k-points, bands at 320 k-points, spin-polarised): 27 s on 16 vCPUs (Intel Xeon).", "BoltzTraP2, band interpolation and Boltzmann transport, 2 runs (4 atoms, 13 bands): 5 s (40 irreducible k-points) and 6 s (91 irreducible k-points) on 4 vCPUs (AMD EPYC).", "Together these used 15 vCPU-minutes."]}}